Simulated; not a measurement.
{"formula": "BaGaH5", "space_group": "P2_1", "property": "phonon spectrum", "method": {"name": "harmonic phonons by finite displacements in r²SCAN", "program": "The DFT code for the forces and phonopy 4.13 for the interpolation, with our own scripts for the force constants and sums", "known_error": "In our tests of r²SCAN on insulators without moments, the highest optical frequency at Γ, without any longitudinal shift, was typically 1.3% from the measured one (91 crystals) and the entropy at 298 K 1.2% (62), with nine in ten within about 6 and 4%, but one soft polar mode was 30% too low."}, "notes": ["The force constants are from frozen waves at 10 distinct wavevectors, on a superlattice that is at least 13 Å across.", "The LO–TO splitting is from Born charges and ε∞ found by perturbation theory with r²SCAN.", "The optical frequencies at Γ are without the shift of the longitudinal modes.", "The sums over the modes are given whether or not the crystal survives to each temperature, and leave out anharmonicity and thermal expansion.", "An instability between the calculated wavevectors could be missed, as could a weak one to a uniform strain.", "The Debye temperature is that of a Debye spectrum with the same mean frequency, and can lie far from the usual one, which rests on the sound waves.", "The dispersion's lines are in the reciprocal axes of the conventional cell, and run from Γ up to the wave that doubles the primitive cell. A point with * is interpolated, which is least sure for the lowest branches, and can make a real mode imaginary. At ζ = 0 the longitudinal modes have their shift for that direction.", "Wavevectors q are in the reciprocal axes of the conventional cell.", "The remaining notes are on the crystal's structure and ground state.", "The gap in r²SCAN is typically 20 to 30% too narrow, by our tests."], "caution": "Some of these results are doubtful; see the notes after them.", "structure": {"cell": {"a": 4.991, "b": 4.564, "c": 8.623, "beta": 90.03}, "sites": [["Ba", "2a", 0.2491, 0, 0.3375], ["Ga", "2a", 0.2514, 0.0892, 0.8586], ["H", "2a", -0.0037, 0.9839, 0.7627], ["H", "2a", 0.2477, 0.9724, 0.0283], ["H", "2a", 0.2507, 0.4965, 0.5162], ["H", "2a", 0.2513, 0.4359, 0.8415], ["H", "2a", 0.4894, 0.4842, 0.2333]], "relaxed_in": "r²SCAN", "starting_structure": "a calculated one from the Materials Project"}, "values": {"has_imaginary_modes": null, "highest_frequency_cm-1": 2013, "optical_frequencies_at_gamma_cm-1": [14, 58, 90, 97, 97, 101, 109, 114, 116, 156, 199, 362, 374, 428, 510, 574, 591, 622, 652, 678, 688, 693, 722, 730, 737, 741, 808, 825, 854, 855, 866, 1786, 1786, 1810, 1812, 1859, 1871, 1951, 1978], "highest_longitudinal_frequency_at_gamma_cm-1": 2013, "frequencies_at_zone_boundary_cm-1": {"q = (0, 0, 1/2)": [23, 24, 39, 50, 53, 62, 86, 98, 102, 107, 116, 131, 168, 197, 363, 375, 425, 508, 575, 591, 649, 676, 691, 697, 719, 730, 734, 738, 762, 822, 832, 855, 865, 884, 1786, 1787, 1810, 1812, 1871, 1876, 1952, 2013], "q = (1/2, 0, 1/2)": [45, 45, 73, 73, 83, 83, 90, 90, 111, 111, 122, 122, 265, 266, 373, 374, 468, 469, 623, 624, 644, 645, 686, 688, 728, 728, 735, 735, 774, 774, 823, 823, 888, 889, 1782, 1782, 1842, 1844, 1859, 1861, 1964, 1964], "q = (0, 1/2, 1/2)": [50, 50, 58, 58, 88, 88, 92, 92, 111, 111, 124, 124, 176, 176, 335, 335, 449, 449, 630, 630, 645, 645, 693, 693, 710, 710, 739, 739, 771, 771, 871, 871, 902, 902, 1813, 1813, 1815, 1815, 1866, 1866, 1964, 1964], "q = (0, 1/2, 0)": [56, 56, 62, 62, 87, 87, 90, 90, 102, 102, 128, 128, 173, 173, 335, 335, 449, 449, 633, 633, 649, 649, 690, 690, 710, 710, 744, 744, 767, 767, 871, 871, 903, 903, 1813, 1813, 1815, 1815, 1865, 1865, 1963, 1963], "q = (1/2, 1/2, 1/2)": [63, 63, 68, 68, 90, 90, 104, 104, 110, 110, 134, 134, 243, 243, 355, 355, 459, 459, 585, 585, 654, 654, 692, 692, 706, 706, 766, 766, 789, 789, 862, 862, 896, 896, 1802, 1802, 1832, 1832, 1864, 1864, 1960, 1960], "q = (1/2, 1/2, 0)": [66, 66, 71, 71, 92, 92, 100, 100, 111, 111, 131, 131, 259, 259, 347, 347, 459, 459, 586, 586, 660, 660, 698, 698, 700, 700, 768, 768, 786, 786, 861, 861, 897, 897, 1802, 1802, 1832, 1832, 1864, 1864, 1959, 1959], "q = (1/2, 0, 0)": [66, 66, 72, 72, 79, 79, 85, 85, 105, 106, 124, 124, 271, 277, 372, 373, 470, 471, 625, 626, 641, 642, 694, 694, 721, 722, 737, 739, 771, 771, 823, 823, 889, 890, 1782, 1782, 1843, 1845, 1860, 1863, 1961, 1961]}, "dispersion_cm-1": {"(ζ, 0, 0)": {"ζ = 0": [0, 0, 0, 14, 58, 90, 97, 100, 103, 109, 114, 116, 173, 199, 362, 374, 428, 511, 591, 622, 630, 678, 688, 693, 722, 730, 737, 741, 783, 808, 825, 854, 855, 895, 1786, 1786, 1812, 1857, 1860, 1871, 1951, 1978], "ζ = 1/4*": [37, 39, 60, 64, 75, 79, 90, 94, 106, 108, 121, 123, 229, 244, 367, 369, 444, 496, 604, 623, 626, 668, 690, 699, 719, 723, 737, 745, 779, 792, 825, 827, 879, 893, 1783, 1785, 1823, 1856, 1861, 1865, 1954, 1972], "ζ = 1/2": [66, 66, 72, 72, 79, 79, 85, 85, 105, 106, 124, 124, 271, 277, 372, 373, 470, 471, 625, 626, 641, 642, 694, 694, 721, 722, 737, 739, 771, 771, 823, 823, 889, 890, 1782, 1782, 1843, 1845, 1860, 1863, 1961, 1961]}, "(0, ζ, 0)": {"ζ = 0": [0, 0, 0, 14, 58, 90, 97, 101, 101, 109, 114, 118, 156, 199, 362, 374, 428, 510, 574, 622, 652, 663, 678, 688, 697, 730, 737, 739, 769, 808, 854, 855, 866, 916, 1786, 1810, 1812, 1818, 1859, 1872, 1955, 1978], "ζ = 1/4*": [33, 35, 40, 65, 77, 79, 94, 102, 103, 104, 119, 123, 157, 194, 347, 357, 433, 486, 596, 628, 660, 666, 676, 700, 703, 716, 741, 749, 771, 773, 863, 868, 880, 913, 1802, 1811, 1813, 1820, 1859, 1868, 1957, 1972], "ζ = 1/2": [56, 56, 62, 62, 87, 87, 90, 90, 102, 102, 128, 128, 173, 173, 335, 335, 449, 449, 633, 633, 649, 649, 690, 690, 710, 710, 744, 744, 767, 767, 871, 871, 903, 903, 1813, 1813, 1815, 1815, 1865, 1865, 1963, 1963]}, "(0, 0, ζ)": {"ζ = 0": [0, 0, 0, 14, 58, 90, 97, 97, 103, 109, 116, 127, 156, 199, 362, 374, 428, 510, 574, 591, 652, 677, 688, 693, 722, 730, 733, 741, 760, 825, 830, 854, 866, 884, 1786, 1787, 1810, 1812, 1871, 1877, 1951, 2013], "ζ = 1/4*": [15, 16, 28, 30, 55, 81, 92, 97, 102, 108, 116, 129, 162, 198, 363, 374, 427, 509, 574, 591, 650, 676, 690, 695, 721, 730, 733, 740, 761, 823, 831, 854, 865, 884, 1786, 1787, 1810, 1812, 1871, 1876, 1952, 2013], "ζ = 1/2": [23, 24, 39, 50, 53, 62, 86, 98, 102, 107, 116, 131, 168, 197, 363, 375, 425, 508, 575, 591, 649, 676, 691, 697, 719, 730, 734, 738, 762, 822, 832, 855, 865, 884, 1786, 1787, 1810, 1812, 1871, 1876, 1952, 2013]}}, "density_of_states": {"bin_width_cm-1": 200, "percent_of_modes": [30, 8, 7, 26, 10, 0, 0, 0, 3, 16, 0]}, "mean_frequency_cm-1": 712, "mean_frequency_by_element_cm-1": {"Ba": 83, "Ga": 136, "H": 953}, "debye_temperature_of_the_mean_frequency_K": 1366, "widest_gap_cm-1": 866, "branch_groups": [{"branches": 12, "range_cm-1": [0, 134], "kinetic_energy_percent": {"Ba": 50, "Ga": 47}}, {"branches": 2, "range_cm-1": [156, 277], "kinetic_energy_percent": {"H": 94}}, {"branches": 2, "range_cm-1": [334, 375], "kinetic_energy_percent": {"H": 99}}, {"branches": 2, "range_cm-1": [425, 511], "kinetic_energy_percent": {"H": 99}}, {"branches": 16, "range_cm-1": [574, 916], "kinetic_energy_percent": {"H": 99}}, {"branches": 6, "range_cm-1": [1782, 1877], "kinetic_energy_percent": {"H": 99}}, {"branches": 2, "range_cm-1": [1951, 2013], "kinetic_energy_percent": {"H": 99}}], "zero_point_energy_meV_per_atom": 132.4, "vibrational_free_energy_meV_per_atom": {"50 K": 132, "100 K": 129, "200 K": 119, "298 K": 104, "600 K": 31, "1000 K": -112}, "vibrational_entropy_J_per_K_mol_atoms": {"50 K": 2.7, "100 K": 6.7, "200 K": 12.7, "298 K": 17.4, "600 K": 28.8, "1000 K": 39.3}, "isochoric_heat_capacity_J_per_K_mol_atoms": {"50 K": 4.4, "100 K": 7.1, "200 K": 10.5, "298 K": 13.5, "600 K": 18.9, "1000 K": 21.9}, "isochoric_specific_heat_at_298_K_J_per_g_K": 0.446, "mean_on_site_force_constant_N_per_m": {"Ba": 71, "Ga": 277, "H": 74}, "rms_displacement_along_one_axis_at_298_K_Å": null, "rms_displacement_along_one_axis_at_0_K_Å": null, "rms_displacement_by_axis_at_298_K_Å": null}, "ground_state": {"method": "r²SCAN", "program": "dft", "energy_above_hull_meV_per_atom": 0, "magnetic_order": "none"}, "notes_on_the_results": {"notes": ["The mode of 14 cm⁻¹ at Γ is within the calculation's noise of zero, and so might be imaginary.", "The zone's boundary is listed only where a wave doubles the cell. The softest mode there has 62% of its kinetic energy on Ba and 31% on Ga, and moves the atoms mostly along a. H moves furthest.", "A mode at Γ or on the zone's boundary is too soft, beside the calculation's noise, to be sure of its frequency or that it's real, so the displacements are unsettled and may be far off, and the sums at 50 to 200 K are less sure than the rest.", "The remaining notes are on the crystal's structure and ground state.", "The crystal's structure is within 0.1 Å of space group Pmn2_1."]}, "run_times": {"this_property": ["r²SCAN single point, 43 runs (14 atoms, 64 k-points): 11 to 16 s each on 4 vCPUs (AMD EPYC), summing to 9.2 min.", "r²SCAN single point, 231 runs: from 5 s (28 atoms, 32 k-points) to 24 s (56 atoms, 16 k-points) on 16 vCPUs (AMD EPYC), summing to 42 min.", "r²SCAN DFPT permittivity and Born charges with their ground state (14 atoms, 48 k-points, further k-points of its own for the field's response): 16 s on 16 vCPUs (AMD EPYC).", "phonopy, phonon spectrum and thermal properties from given force constants (14 atoms): 4 s on 4 vCPUs (AMD EPYC).", "phonopy, phonon density of states from given force constants (14 atoms): 3 s on 4 vCPUs (AMD EPYC).", "phonopy, phonon dispersion from given force constants (14 atoms): 2 s on 4 vCPUs (AMD EPYC).", "Together these used 12 vCPU-hours."]}}